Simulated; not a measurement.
{"formula": "SrHf4S8", "space_group": "C2/m", "property": "band gap", "method": {"name": "HSE06, without phonons or spin–orbit coupling", "program": "dft", "known_error": "In our tests HSE06 closed several narrow gaps, of up to 0.3 eV, and an optical one of 0.75 eV. A zero can also be false where the real crystal has a lower symmetry."}, "notes": ["The calculation keeps the crystal's symmetry, so it could miss a gap that needs orbitals or charges to order, or atoms to pair."], "values": {"band_gap_eV": 0.0}, "structure": {"cell": {"a": 12.45, "b": 7.191, "c": 9.471, "beta": 130.22}, "sites": [["Sr", "2a", 0, 0, 0], ["Hf", "4h", 0, 0.2557, 0.5], ["Hf", "4i", 0.258, 0, 0.5123], ["S", "4i", 0.0138, 0, 0.6992], ["S", "4i", 0.4783, 0, 0.2893], ["S", "8j", 0.2317, 0.2469, 0.2925]], "relaxed_in": "r²SCAN+rVV10", "starting_structure": "a calculated one from the Alexandria database"}, "ground_state": {"method": "r²SCAN+rVV10", "program": "dft", "energy_above_hull_meV_per_atom": 24, "band_gap_eV": 0.0, "band_gap_with_spin_orbit_eV": 0.0, "magnetic_order": "none"}, "notes_on_the_results": {"notes": ["The remaining notes are on the crystal's structure and ground state.", "Another structure of this formula, one built by analogy with a form of BaHf₄S₈, in space group R-3m, lies 15 meV per atom below the crystal."]}, "run_times": {"this_property": ["HSE06 single point with band energies (13 atoms, 48 k-points, bands at 8 k-points): 58 s on 16 vCPUs (AMD EPYC)."]}}